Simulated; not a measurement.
{"formula": "Ba3Sr6Zn", "space_group": "P-3m1", "property": "electric field gradients and quadrupole couplings", "method": {"name": "r²SCAN", "program": "dft", "known_error": "In our tests on 74 crystals, none a known magnet or with a U, 83 quadrupole couplings lay typically 10% from the measured ones, but small ones can be far off, and in four salts with nearly degenerate d orbitals Fe's Mössbauer splittings were mostly 1.6 to 3 times too large."}, "notes": ["The gradients are for atoms at rest. Vzz is the tensor's principal value of largest size. A coupling is the size of eQVzz/h, for the isotope's tabulated quadrupole moment Q (Stone, IAEA, INDC(NDS)-0833, 2021). A site's number counts its element's sites in the structure's order.", "The gradients are those of the magnetic state, whose order, uneven filling of the orbitals or slight distortion can give a site a gradient or an asymmetry that the structure's symmetry forbids. Where it makes a site's atoms differ, the largest is given. An NQR line leaves out the hyperfine field of that order, which would split it.", "The remaining notes are on the crystal's structure and ground state.", "r²SCAN can give a metal moments that are too large, or that the real one lacks, and can choose the wrong order."], "caution": "Some of these results are doubtful; see the notes after them.", "values": {"sites": {"Ba1": {"Vzz_1e21_V_per_m2": -5.29, "asymmetry": 0.0, "isotope": "137Ba", "quadrupole_coupling_size_MHz": 30.2, "highest_NQR_line_MHz": 15.1}, "Ba2": {"Vzz_1e21_V_per_m2": null}, "Sr1": {"Vzz_1e21_V_per_m2": -0.65, "asymmetry": 0.0, "isotope": "87Sr", "quadrupole_coupling_size_MHz": 4.81, "highest_NQR_line_MHz": 0.802}, "Sr2": {"Vzz_1e21_V_per_m2": null}, "Sr3": {"Vzz_1e21_V_per_m2": null}, "Zn": {"Vzz_1e21_V_per_m2": -2.68, "asymmetry": 0.0, "Vzz_axis": "along c", "isotope": "67Zn", "quadrupole_coupling_size_MHz": 7.9, "highest_NQR_line_MHz": 2.37}}}, "structure": {"cell": {"a": 4.444, "c": 33.001}, "sites": [["Ba", "1a", 0, 0, 0], ["Ba", "2c", 0, 0, 0.3266], ["Sr", "2d", "1/3", "2/3", 0.1107], ["Sr", "2d", "1/3", "2/3", 0.441], ["Sr", "2d", "1/3", "2/3", 0.783], ["Zn", "1b", 0, 0, 0.5]], "relaxed_in": "r²SCAN", "starting_structure": "a calculated one from the Alexandria database"}, "ground_state": {"method": "r²SCAN", "program": "dft", "energy_above_hull_meV_per_atom": 30, "magnetic_order": "antiferromagnetic", "kind_of_order_is_decided_in_this_method": false}, "notes_on_the_results": {"notes": ["In 10²¹ V/m², Vzz comes out as −2.2 (asymmetry 0.00) at Ba2, +0.13 (asymmetry 0.00) at Sr2 and −0.11 (asymmetry 0.00) at Sr3. That isn't given as a value, since it changes much with the k-points.", "At Zn, a coarser mesh of k-points changes the gradient by 11%.", "At Ba1 and Sr1, a coarser mesh of k-points may change the gradient by up to a quarter, or by 0.04 × 10²¹ V/m² where it is small.", "The remaining notes are on the crystal's structure and ground state.", "The magnetic order is undecided, since the lowest states are too close to rank with confidence."]}, "run_times": {"this_property": ["r²SCAN single point with electric field gradients, 2 runs (20 atoms, spin-polarised): 15 min (196 k-points) and 17 min (121 k-points) on 16 vCPUs (AMD EPYC)."]}}